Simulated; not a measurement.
{"formula": "Sc3ZnO", "space_group": "Pm-3m", "property": "surface energy and work function", "of": {"face": "(1 1 0)", "termination": "half a plane of Sc, with ScZnO at 1.54 Å beneath it as cut"}, "method": {"name": "r²SCAN on a slab", "program": "dft", "known_error": "In our r²SCAN tests, work functions were 0.2 eV too low on average and up to 0.7 (37 faces of 16 crystals), and five elements' mean surface energies within 21% of measurement; compounds' are untested."}, "notes": ["The surface stress is rough: in our test on one face of a metal, it went from 0.8 to 1.9 N/m with the mesh and the thickness.", "The cut leaves half of one plane on each side, and a face that ends in a whole plane can have very different values.", "The cut breaks 30.0 Sc–Sc (3.07 Å), 22.5 Sc–Zn (3.07 Å) and 7.5 Sc–O (2.17 Å) bonds per nm², for the two new faces together.", "The slab is bare and stoichiometric. A learned potential (PET-OMat) chose its cut and starting positions, from which r²SCAN relaxed it. A reconstruction may have been missed, and no other thickness was tried."], "values": {"surface_energy_J_per_m2": 1.66, "work_function_eV": 2.79, "tensile_surface_stress_averaged_over_directions_N_per_m": 2.0, "outer_atoms_move_out_from_slab_middle_A": {"Sc": -0.35}}, "structure": {"cell": {"a": 4.346}, "sites": [["Sc", "3c", 0, 0.5, 0.5], ["Zn", "1a", 0, 0, 0], ["O", "1b", 0.5, 0.5, 0.5]], "relaxed_in": "r²SCAN", "starting_structure": "a calculated one from the Open Quantum Materials Database", "slab": {"atoms": 25, "thickness_A": 15.4, "surface_cell": {"a": 4.35, "b": 6.15, "gamma": 90.0}}}, "ground_state": {"method": "r²SCAN", "program": "dft", "energy_above_hull_meV_per_atom": 0, "magnetic_order": "none"}, "notes_on_the_results": {"notes": ["Another cut of this face gives 1.75 J/m², as the mean of its two sides."]}, "run_times": {"this_property": ["The learned potential PET-OMat, first guess at the structure, which DFT may not use (5 atoms): 9 s on 4 vCPUs (AMD EPYC).", "The learned potential PET-OMat, screening and relaxations of candidate slabs, 3 runs (at most 112 atoms): from 54 s (1 face) to 88 s (7 faces) on 16 vCPUs, summing to 3.6 min.", "r²SCAN relaxation in a fixed cell (20 atoms, 81 k-points, cell with vacuum, 4 steps): 47 s on 4 vCPUs (Intel Xeon 6975P-C).", "r²SCAN single point, 3 runs: from 11 s (5 atoms, 2,535 k-points) to 46 s (20 atoms, 169 k-points, cell with vacuum) on 4 vCPUs (Intel Xeon), summing to 96 s.", "r²SCAN single point (10 atoms, 1,404 k-points): 36 s on 16 vCPUs (AMD EPYC).", "r²SCAN relaxation in a fixed cell, 4 runs (cell with vacuum): from 26 s (25 atoms, 54 k-points, 4 steps) to 1.7 min (60 atoms, 24 k-points, 6 steps) on 16 vCPUs (AMD EPYC), summing to 3.2 min.", "r²SCAN single point, 4 runs (cell with vacuum): from 27 s (30 atoms, 81 k-points) to 1.7 min (60 atoms, 54 k-points) on 16 vCPUs (AMD EPYC), summing to 3.5 min.", "r²SCAN single point (5 atoms, 2,106 k-points): 37 s on 4 vCPUs (AMD EPYC).", "Together these used 3.1 vCPU-hours.", "These runs were for 5 cuts of its faces together."]}}